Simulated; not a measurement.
{"formula": "NbAu8Al2", "space_group": "C2/m", "property": "orbital make-up of the electronic states", "method": {"name": "r²SCAN, with Löwdin's projections of the states", "program": "our DFT code", "known_error": "In our tests on 61 crystals, our DFT code and VASP agreed within 0.05 eV on a centre and 1 point on a share nine times in ten, but another choice of orbitals often changes a share by 10 to 60% of itself, and typically moves a centre by 0.1 eV, or by 0.3 for an early metal's d and 0.7 for a metal's p."}, "notes": ["Our DFT code projects the states on free atoms' orbitals, made orthogonal by Löwdin's method, and our own script averages over energy, so counts and shares are approximate.", "A shell's centre is the mean energy of the middle 80% of its filled states, over all its element's atoms, and its marks are the means around their 10% and 90% points. Its count includes its share of the bonds, so a formally empty shell has one too.", "Energies are from the Fermi level, and states are counted down to −12 eV, or −17 for Nb 4d and Al 3p. A shell may have gaps between its marks, so its centre is a mean and needn't be a level. Weight in a distant band can pull a mark far out, and the centre too.", "Densities of states are of both spins, and are converged to about 5%, except beside narrow peaks and in dips. Those at the Fermi level are averaged over about 0.1 eV, so beside a steep edge they take in its tail.", "The rest of the states lies in shells that aren't named, such as most elements' outer s, or in no orbital, as between the atoms. Most metals' empty p shells aren't projected on, so their neighbours' counts and shares take in part of that weight.", "These states are calculated without spin–orbit coupling, which would split Au 5d."], "values": {"filled_shells": {"Nb 4d": {"electrons_per_atom": 4.4, "centre_eV": -2.34, "lower_mark_eV": -6.2, "upper_mark_eV": -0.3}, "Au 5d": {"electrons_per_atom": 9.7, "centre_eV": -4.97, "lower_mark_eV": -6.8, "upper_mark_eV": -2.9}, "Al 3p": {"electrons_per_atom": 2.4, "centre_eV": -4.63, "lower_mark_eV": -8.5, "upper_mark_eV": -0.7}}, "states_at_the_fermi_level_per_eV_per_atom": 0.4, "mean_states_per_eV_per_atom_in_ranges_from_the_fermi_level": {"−1.5 to 0 eV": 0.41, "−0.3 to 0 eV": 0.41, "0 to 0.3 eV": 0.38, "0 to 1.5 eV": 0.41}, "shares_at_the_fermi_level_percent": {"Nb 4d": 32, "Au 5d": 18, "Al 3p": 14, "the rest": 36}, "states_at_the_fermi_level_per_eV_per_atom_of_its_element": {"Nb 4d": 1.4, "Au 5d": 0.1, "Al 3p": 0.32}}, "structure": {"cell": {"a": 18.345, "b": 2.916, "c": 7.302, "beta": 105.22}, "sites": [["Nb", "2a", 0, 0, 0], ["Au", "4i", 0.0977, 0, 0.7401], ["Au", "4i", 0.18, 0, 0.464], ["Au", "4i", 0.3493, 0, 0.9065], ["Au", "4i", 0.4589, 0, 0.6541], ["Al", "4i", 0.2765, 0, 0.2104]], "relaxed_in": "r²SCAN", "starting_structure": "a calculated one from the Alexandria database"}, "ground_state": {"method": "r²SCAN", "program": "our DFT code", "energy_above_hull_meV_per_atom": 93, "magnetic_order": "none"}, "notes_on_the_results": {"notes": ["Within 1.5 eV of the Fermi level the density of states, per eV and atom and averaged over about 0.1 eV, is highest (0.50) at +0.65 eV. Within 1.5 eV of the Fermi level it is lowest (0.31) at +0.95 eV."]}, "run_times": {"this_property": ["Our DFT code, r²SCAN single point with density of states (11 atoms, 720 k-points, 5,290-point k-mesh for the density of states): 84 s on 16 vCPUs (AMD EPYC)."]}}